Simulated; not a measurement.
{"title": "On α-AlF₃(01-12) at its fivefold site, one Al atom takes 3 NH₂ in exchange for the surface's halide", "sort": "ligand exchange", "process": "A model of a step in thermal atomic layer etching. Materials and reagents are varied systematically, so this pair needn't be a known or workable etch.", "surface": "α-AlF₃(01-12) at its fivefold site. The reacting atom is one of the top Al atoms, chosen for its low coordination. It starts with 5 F as neighbours, of which no F is terminal.", "notation": "Each energy is that of its equation's right side less the left, so it's negative where energy is released. What isn't in square brackets is a gas.", "series": [{"series": "On fluorides and fluorinated surfaces, a metal atom takes 3 NH₂ in exchange for the surface's halide", "what_changes": "the surface", "here": "α-AlF₃(01-12) at its fivefold site"}, {"series": "On surfaces of AlF₃, a metal atom takes 3 NH₂ in exchange for the surface's halide", "what_changes": "the face or the site", "here": "α-AlF₃(01-12) at its fivefold site"}, {"series": "On α-AlF₃(01-12) at its fivefold site, one Al atom takes 3 of an anionic ligand in exchange for the surface's halide", "what_changes": "the ligand", "here": "NH₂"}, {"series": "On α-AlF₃(01-12) at its fivefold site, one Al atom takes one NH₂ after another", "what_changes": "their number", "here": 3}, {"series": "On fluorides and fluorinated surfaces, a metal atom takes as many NH₂ as its valence", "what_changes": "the surface", "here": "α-AlF₃(01-12) at its fivefold site"}], "method": {"slab": "The slab was cut from the crystal, at r²SCAN+rVV10's lattice, as a stoichiometric and nonpolar one whose ending the learned potential PET-MAD chose. Both its sides were relaxed in r²SCAN+rVV10 before its lowest atoms were held. For this record DFT relaxed all but the 56 held atoms of the slab's 192 (Al₄₈F₁₄₄), in a periodic cell of 13.87 by 13.87 Å at 88° (1.92 nm²) that is 30 Å high.", "dft": "Plane-wave PAW DFT in our DFT code, with a cutoff of 570 eV (around which the plane waves fade out), the Γ point alone, Gaussian smearing of 0.02 eV and a dipole correction. Each gas is one molecule in a box, at the same cutoff. Structures were converged on r²SCAN+rVV10's own forces, to 0.03 eV/Å unless a doubt says otherwise, by our optimiser, in which a learned potential only chooses the next point. Each energy is then a single point with a search for lower electronic states, magnetic ones included. The values in HSE06-D3(BJ), rev-vdW-DF2, RPBE and ωB97M-V are such single points on r²SCAN+rVV10's structures, and not those methods' own minima or saddles. RPBE has no dispersion term, so can put a state that dispersion binds, as it does a large adsorbed molecule, far too high.", "search": "Each changed surface was searched with the potential PET-MAD-S 1.6, learned from r²SCAN without spin, with D3(BJ) added, in 432 to 576 relaxations from random starts, short hot dynamics, ligands placed anew and hops of anions. Only forms in which every ligand is whole and bonded to the reacting atom, and no other metal atom has moved by over 1.6 Å, were counted. Those counts include a deeper search, from new starts and with more moves of anions, for the surface with 2 NH₂ on its Al atom and 2 F fewer, the surface with 3 NH₂ on its Al atom and 3 F fewer and the surface without its Al atom and 3 F. The vacancy was also searched without the limit on moves. More starts were then made from these states' forms and their relatives' (with other ligands, or more or fewer, on this slab or a like one), and most were first relaxed and ranked with a second learned potential. Such a start led DFT to the given form of [the surface without its Al atom and 3 F, with its other metal atoms free to change sites]. This record's counts and times leave out that ranking, and the starts that weren't kept. Molecules' shapes and spins were searched with the learned potential OrbMol-v2. DFT relaxed the lowest one or few of each, and its own lowest is given. A lower form may exist.", "crystal": "The bulk crystal is AlF₃ in the space group R-3c, relaxed in r²SCAN+rVV10, with a 5×5×5 mesh of k-points."}, "known_errors": ["This sort missed our check against the temperatures at which chlorosilanes and TiCl₄ begin to etch fluoride powders, which tests only an order. Over 17 cases, the energy of an atom's whole removal from one flat face in r²SCAN+rVV10 put 28 of 38 like pairs (74%) in the measured order, where the mark was 75% and chance gives 50%. Those cases rest on seven slabs, and no other ligand or sort of surface was tested.", "A search with twice the effort and another seed led DFT to a form of one of the changed surfaces over 0.1 eV lower in 11 of 46 repeated cases (by up to 1.33 eV). Those repeats were made without any deeper search. On halides, slabs with 1.5 to 2.1 times the atoms changed 12 cases' energies by 0.076 eV on average (2.1% of their mean size), and by at most 0.22. VASP, on the same structures and where it found the same total moments, changed 26 cases' energies by 0.035 eV on average (1.3% of their mean size), and by at most 0.18. A finer k-mesh changed 24 cases' energies by 0.007 eV on average (0.2% of their mean size), and by at most 0.08.", "With two or more ligands on the atom, one search alone can miss a far lower form. ", "Molecules and crystals passed our check of the changes between like cases, against measured or tabulated enthalpies, which include the vibrations that these energies lack. r²SCAN+rVV10's mean errors, with their shares of the enthalpies' mean size, were 0.17 eV (5%) for 19 sublimations of halides, 0.10 eV (9%) for 13 gaseous dimers and adducts, 0.31 eV (33%) for 9 gas reactions that each exchange two to four F for Cl (half of it from InF₃ alone) and 0.33 eV (35%) for 4 reactions that form gaseous acetylacetonates. In the first two groups its values mostly lie above the enthalpies. On r²SCAN+rVV10's structures the four shares were 4, 8, 50 and 52% in HSE06-D3(BJ); 11, 10, 39 and 46% in rev-vdW-DF2; 43, 42, 41 and 53% in RPBE; 4, 5, 35 and 24% in ωB97M-V.", "Energies are electronic ones, extrapolated to no smearing, with no zero-point, thermal or entropy terms and no spin–orbit coupling. They hold for this slab and coverage, and the slab's size wasn't varied for this case.", "These are differences between minima. No barrier was calculated, nor any decomposition of the ligands, and each gas is the one written molecule, though some would condense or form larger ones."], "values": [{"quantity": "energy to take up the last ligand from its acid", "definition": "[the surface with 2 NH₂ on its Al atom and 2 F fewer] + NH₃ → [the surface with 3 NH₂ on its Al atom and 3 F fewer] + HF", "eV": {"r²SCAN+rVV10": 1.46, "HSE06-D3(BJ)": 1.29, "rev-vdW-DF2": 1.41, "RPBE": 1.67, "ωB97M-V": 1.39}, "agreement": "The 4 methods with dispersion agree on the sign, and span 0.17 eV, or 12% of r²SCAN+rVV10's value. RPBE, without dispersion, has the same sign as r²SCAN+rVV10."}, {"quantity": "energy for the atom to leave with its ligands", "definition": "[the surface with 3 NH₂ on its Al atom and 3 F fewer] → [the surface without its Al atom and 3 F] + Al(NH₂)₃", "eV": {"r²SCAN+rVV10": 5.81, "HSE06-D3(BJ)": 5.48, "rev-vdW-DF2": 4.98, "RPBE": 2.85, "ωB97M-V": 5.65}, "agreement": "The 4 methods with dispersion agree on the sign, and span 0.83 eV, or 14% of r²SCAN+rVV10's value. RPBE, without dispersion, has the same sign as r²SCAN+rVV10."}, {"quantity": "energy for the atom to leave as its plain halide", "definition": "[the starting surface] → [the surface without its Al atom and 3 F] + AlF₃", "eV": {"r²SCAN+rVV10": 5.7, "HSE06-D3(BJ)": 5.23, "rev-vdW-DF2": 4.76, "RPBE": 3.24, "ωB97M-V": 5.46}, "agreement": "The 4 methods with dispersion agree on the sign, and span 0.94 eV, or 16% of r²SCAN+rVV10's value. RPBE, without dispersion, has the same sign as r²SCAN+rVV10."}, {"quantity": "energy of the whole removal from this site", "definition": "[the starting surface] + 3 NH₃ → [the surface without its Al atom and 3 F] + Al(NH₂)₃ + 3 HF", "eV": {"r²SCAN+rVV10": 8.75, "HSE06-D3(BJ)": 8.09, "rev-vdW-DF2": 7.71, "RPBE": 6.25, "ωB97M-V": 8.4}, "agreement": "The 4 methods with dispersion agree on the sign, and span 1.04 eV, or 12% of r²SCAN+rVV10's value. RPBE, without dispersion, has the same sign as r²SCAN+rVV10."}, {"quantity": "energy of the vacancy's healing", "definition": "[the surface without its Al atom and 3 F] → [the surface without its Al atom and 3 F, with its other metal atoms free to change sites]", "eV": {"r²SCAN+rVV10": -0.71, "HSE06-D3(BJ)": -0.54, "rev-vdW-DF2": -0.72, "RPBE": -0.78, "ωB97M-V": -0.74}, "agreement": "The 4 methods with dispersion agree on the sign, and span 0.20 eV, or 28% of r²SCAN+rVV10's value. RPBE, without dispersion, has the same sign as r²SCAN+rVV10."}, {"quantity": "energy of the whole removal from the bulk crystal", "definition": "[one Al atom's share of the bulk crystal] + 3 NH₃ → Al(NH₂)₃ + 3 HF", "eV": {"r²SCAN+rVV10": 6.49, "HSE06-D3(BJ)": 6.0, "rev-vdW-DF2": 5.78, "RPBE": 4.82, "ωB97M-V": 6.19}, "agreement": "The 4 methods with dispersion agree on the sign, and span 0.71 eV, or 11% of r²SCAN+rVV10's value. RPBE, without dispersion, has the same sign as r²SCAN+rVV10."}], "notes": ["In the search for the surface with 3 NH₂ on its Al atom and 3 F fewer, the learned potential met a form 0.39 eV below its own lowest, in which a ligand was no longer bonded to the reacting atom, and which DFT didn't calculate. That form was passed over, so the state may be metastable.", "The energies of leaving and removal are to the vacancy at the atom's own site. Adding the energy of healing gives them once its neighbours have moved."], "states": {"about": "All of these are r²SCAN+rVV10's, unless a key names another method. An atom's number is its place in the cell, and a bonded neighbour is any atom within about 1.3 times the sum of the covalent radii. A slab's gap and edges are those of the whole thin slab at its k-points, surface states and underside included, so they aren't the material's own. Where a molecule has no bound empty level, its LUMO is a state of its box. The dipole is the whole cell's, and is positive where its positive end is on top. Numbers differ from state to state. Positions are those of the reacting atom, its ligands and their bonded neighbours, or of the atoms around a vacancy, with the vacuum along +z.", "each": [{"state": "the starting surface", "formula": "Al₄₈F₁₄₄", "bonded_neighbours_Å": {"Al16": "F102 1.73, F103 1.75, F101 1.76, F100 1.76, F104 1.76"}, "bonds_that_tie_it_to_the_surface_Å": {"Al16": [1.73, 1.75, 1.76, 1.76, 1.76]}, "bader_charges_e": {"Al16": 2.66}, "gap_eV": {"r²SCAN+rVV10": 6.76, "HSE06-D3(BJ)": 8.2}, "band_edges_from_the_vacuum_eV": {"r²SCAN+rVV10": {"highest_filled": -10.18, "lowest_empty": -3.42}, "HSE06-D3(BJ)": {"highest_filled": -11.37, "lowest_empty": -3.17}}, "dipole_e_Å": 0.0, "positions_Å": "Al16 10.92 3.88 14.53; F100 12.66 4.09 14.42; F101 10.80 5.52 15.13; F102 10.51 4.20 12.88; F103 9.29 3.56 15.10; F104 11.20 2.14 14.41"}, {"state": "the surface with 2 NH₂ on its Al atom and 2 F fewer", "formula": "Al₄₈N₂H₄F₁₄₂", "other_starts_relaxed_by_dft_lie_higher_by_eV": [0.06, 0.1, 0.36], "bonded_neighbours_Å": {"Al16": "F100 1.81, F103 1.85, F101 1.86, F99 1.88, N191 1.95, N194 2.08"}, "bonds_that_tie_it_to_the_surface_Å": {"Al16": [1.81, 1.85, 1.86, 1.88]}, "ligands'_bonds_to_metal_atoms_Å": ["NH₂: N191–Al16 1.95, N191–Al36 1.99", "NH₂: N194–Al16 2.08, N194–Al45 1.97"], "rise_from_its_starting_place_Å": 0.16, "bader_charges_e": {"Al16": 2.61, "N191": -1.57, "N194": -1.55, "sum over the ligands": -1.56}, "gap_eV": {"r²SCAN+rVV10": 6.14, "HSE06-D3(BJ)": 7.24}, "dipole_e_Å": 0.84}, {"state": "the surface with 3 NH₂ on its Al atom and 3 F fewer", "formula": "Al₄₈N₃H₆F₁₄₁", "other_starts_relaxed_by_dft_lie_higher_by_eV": [0.04, 0.19, 0.19], "bonded_neighbours_Å": {"Al16": "F99 1.77, F98 1.93, N190 1.90, N193 1.91, N196 1.93"}, "bonds_that_tie_it_to_the_surface_Å": {"Al16": [1.77, 1.93]}, "ligands'_bonds_to_metal_atoms_Å": ["NH₂: N190–Al15 1.95, N190–Al16 1.90", "NH₂: N193–Al16 1.91, N193–Al18 1.92", "NH₂: N196–Al16 1.93, N196–Al36 1.93"], "rise_from_its_starting_place_Å": 0.1, "bader_charges_e": {"Al16": 2.57, "N190": -1.58, "N193": -1.55, "N196": -1.59, "sum over the ligands": -2.38}, "gap_eV": {"r²SCAN+rVV10": 6.12, "HSE06-D3(BJ)": 7.24}, "band_edges_from_the_vacuum_eV": {"r²SCAN+rVV10": {"highest_filled": -9.12, "lowest_empty": -3.0}, "HSE06-D3(BJ)": {"highest_filled": -9.98, "lowest_empty": -2.74}}, "dipole_e_Å": 0.46, "positions_Å": "Al15 11.17 7.41 14.94; Al16 10.87 3.97 14.63; Al18 10.82 0.37 14.92; Al36 7.40 3.84 14.92; F98 12.73 4.30 14.21; F99 10.46 4.23 12.94; N190 11.02 5.59 15.62; H191 11.88 5.51 16.16; H192 10.30 5.67 16.33; N193 11.46 2.16 14.56; H194 12.08 2.13 13.75; H195 12.11 2.18 15.35; N196 9.21 3.50 15.50; H197 9.28 2.51 15.75; H198 9.16 3.94 16.42"}, {"state": "NH₃", "formula": "NH₃", "bonded_neighbours_Å": {"H1": "N2 1.01"}, "bader_charges_e": {"H1": 0.35, "N2": -1.05}}, {"state": "HF", "formula": "HF", "bonded_neighbours_Å": {"H1": "F2 0.92"}, "bader_charges_e": {"H1": 0.72, "F2": -0.72}}, {"state": "the surface without its Al atom and 3 F", "formula": "Al₄₇F₁₄₁", "other_starts_relaxed_by_dft_lie_higher_by_eV": [0.11, 0.18, 0.31], "bonded_neighbours_Å": {"F100": "Al14 1.70", "F101": "Al17 1.64", "Al35": "F176 1.64, F146 1.74, F91 1.78, F103 1.85, F141 1.87", "Al15": "F174 1.64, F98 1.77, F97 1.80, F99 1.82, F137 1.84", "Al17": "F101 1.64, F60 1.76, F114 1.81, F64 1.83, F102 1.83", "Al44": "F179 1.64, F171 1.72, F166 1.77, F167 1.85, F172 1.88", "F99": "Al43 1.78, Al15 1.82", "Al43": "F170 1.73, F168 1.75, F172 1.76, F169 1.77, F99 1.78"}, "gap_eV": {"r²SCAN+rVV10": 6.02, "HSE06-D3(BJ)": 7.42}, "dipole_e_Å": 0.46, "positions_Å": "Al15 11.12 7.30 14.75; Al17 10.87 0.34 14.80; Al35 7.53 3.87 14.70; Al43 14.56 7.33 14.50; Al44 14.53 3.80 14.86; F99 12.89 7.02 15.03; F100 10.51 4.28 12.85; F101 11.01 1.89 15.33"}, {"state": "Al(NH₂)₃", "formula": "AlN₃H₆", "bonded_neighbours_Å": {"Al1": "N8 1.77, N5 1.77, N2 1.77"}, "bader_charges_e": {"Al1": 2.5, "N2": -1.58, "N5": -1.58, "N8": -1.58}, "homo_lumo_gap_eV": {"r²SCAN+rVV10": 5.11, "HSE06-D3(BJ)": 5.6}, "positions_Å": "Al1 8.50 8.30 7.97; N2 6.98 7.40 7.87; H3 6.89 6.45 7.57; H4 6.08 7.77 8.12; N5 8.52 9.93 8.66; H6 9.32 10.55 8.69; H7 7.73 10.39 9.09; N8 10.00 7.58 7.38; H9 10.07 6.69 6.90; H10 10.92 7.98 7.46"}, {"state": "AlF₃", "formula": "AlF₃", "bonded_neighbours_Å": {"Al1": "F4 1.63, F3 1.63, F2 1.63"}, "bader_charges_e": {"Al1": 2.6, "F4": -0.87}}, {"state": "the surface without its Al atom and 3 F, with its other metal atoms free to change sites", "formula": "Al₄₇F₁₄₁", "other_starts_relaxed_by_dft_lie_higher_by_eV": [0.34, 0.46, 0.76, 0.89], "bonded_neighbours_Å": {"Al44": "F101 1.77, F100 1.78, F99 1.81, F91 1.90, F102 1.93, F142 1.97", "F102": "Al17 1.89, Al44 1.93", "F99": "Al44 1.81, Al15 1.90", "F100": "Al44 1.78, Al14 1.80", "F101": "Al44 1.77, Al35 1.84", "Al35": "F177 1.63, F175 1.81, F104 1.82, F178 1.83, F101 1.84", "Al16": "F136 1.76, F149 1.78, F105 1.80, F178 1.82, F104 1.82, F103 1.83", "Al33": "F171 1.63, F148 1.77, F147 1.80, F172 1.81, F166 1.89"}, "gap_eV": {"r²SCAN+rVV10": 6.68, "HSE06-D3(BJ)": 8.1}, "dipole_e_Å": 0.27}]}, "run_times": ["r²SCAN+rVV10 relaxation in our DFT code, with the learned potential PET-MAD choosing the steps, 18 runs (188 to 198 atoms): 57 to 392 s each on 16 vCPUs (AMD EPYC, AMD EPYC 9755, Intel Xeon, Intel Xeon 6975P-C).", "r²SCAN+rVV10 single point in our DFT code, with a search for lower electronic states, 18 runs (188 to 198 atoms): 75 to 232 s each on 16 vCPUs (AMD EPYC, AMD EPYC 9755, Intel Xeon, Intel Xeon 6975P-C).", "search for low forms with the learned potential PET-MAD and D3(BJ), 7 runs (188 to 198 atoms): 2,270 to 7,490 s each on 16 vCPUs (AMD EPYC, Intel Xeon).", "search for low forms with the learned potential PET-MAD and D3(BJ), 3 runs (188 to 192 atoms): 2,976 to 3,801 s each on 32 vCPUs (AMD EPYC).", "rev-vdW-DF2 single point in our DFT code, with a search for lower electronic states, 5 runs (188 to 198 atoms): 57 to 162 s each on 16 vCPUs (AMD EPYC, AMD EPYC 9755).", "RPBE single point in our DFT code, with a search for lower electronic states, 5 runs (188 to 198 atoms): 40 to 174 s each on 16 vCPUs (AMD EPYC, AMD EPYC 9755, Intel Xeon).", "HSE06-D3(BJ) single point in our DFT code, with a search for lower electronic states, 2 runs (188 to 192 atoms): 16 to 24 s each on one H200.", "ωB97M-V single point in our DFT code, with a search for lower electronic states, 2 runs (188 to 192 atoms): 45 to 52 s each on one H200.", "HSE06-D3(BJ) single point in our DFT code, with a search for lower electronic states, 3 runs (188 to 198 atoms): 20 to 29 s each on one H100.", "ωB97M-V single point in our DFT code, with a search for lower electronic states, 3 runs (188 to 198 atoms): 46 to 57 s each on one H100.", "search for a molecule's low forms with the learned potential OrbMol-v2, 4 runs (2 to 10 atoms): 16 to 28 s each on 8 vCPUs (AMD EPYC, Intel Xeon).", "r²SCAN+rVV10 relaxation of a molecule in our DFT code, with the learned potential OrbMol-v2 choosing the steps, 4 runs (2 to 10 atoms): 12 to 25 s each on 16 vCPUs (AMD EPYC, Intel Xeon).", "r²SCAN+rVV10 single point of a molecule in our DFT code, with a search for lower electronic states, 4 runs (2 to 10 atoms): 29 to 81 s each on 8 vCPUs (AMD EPYC, Intel Xeon).", "rev-vdW-DF2 single point of a molecule in our DFT code, with a search for lower electronic states, 4 runs (2 to 10 atoms): 18 to 50 s each on 8 vCPUs (AMD EPYC, Intel Xeon).", "RPBE single point of a molecule in our DFT code, with a search for lower electronic states, 4 runs (2 to 10 atoms): 9 to 52 s each on 8 vCPUs (AMD EPYC, Intel Xeon).", "HSE06-D3(BJ) single point of a molecule in our DFT code, with a search for lower electronic states, 4 runs (2 to 10 atoms): 19 to 68 s each on 8 vCPUs (AMD EPYC, Intel Xeon).", "ωB97M-V single point of a molecule in our DFT code, with a search for lower electronic states, 3 runs (2 to 4 atoms): 63 to 191 s each on 8 vCPUs (AMD EPYC, Intel Xeon).", "a run of our DFT code that needed more memory (10 atoms): 251 s on 8 vCPUs (Intel Xeon).", "ωB97M-V single point of a molecule in our DFT code, with a search for lower electronic states (10 atoms): 166 s on 16 vCPUs (Intel Xeon).", "r²SCAN+rVV10 single point of the bulk crystal in our DFT code, with a search for lower electronic states (8 atoms): 4 s on 16 vCPUs (AMD EPYC).", "rev-vdW-DF2 single point of the bulk crystal in our DFT code, with a search for lower electronic states (8 atoms): 4 s on 16 vCPUs (AMD EPYC).", "RPBE single point of the bulk crystal in our DFT code, with a search for lower electronic states (8 atoms): 3 s on 16 vCPUs (AMD EPYC).", "HSE06-D3(BJ) single point of the bulk crystal in our DFT code, with a search for lower electronic states (8 atoms): 42 s on 16 vCPUs (AMD EPYC).", "ωB97M-V single point of the bulk crystal in our DFT code, with a search for lower electronic states (8 atoms): 23 s on one H200."]}